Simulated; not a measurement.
{"formula": "V5WCr4", "space_group": "P4/mmm", "property": "orbital make-up of the electronic states", "method": {"name": "r²SCAN, with Löwdin's projections of the states", "program": "our DFT code", "known_error": "In our tests on 61 crystals, our DFT code and VASP agreed within 0.05 eV on a centre and 1 point on a share nine times in ten, but another choice of orbitals often changes a share by 10 to 60% of itself, and typically moves a centre by 0.1 eV, or by 0.3 for an early metal's d and 0.7 for a metal's p."}, "notes": ["Our DFT code projects the states on free atoms' orbitals, made orthogonal by Löwdin's method, and our own script averages over energy, so counts and shares are approximate.", "A shell's centre is the mean energy of the middle 80% of its filled states, over all its element's atoms, and its marks are the means around their 10% and 90% points. Its count includes its share of the bonds, so a formally empty shell has one too.", "Energies are from the Fermi level, and states are counted down to −17 eV. A shell may have gaps between its marks, so its centre is a mean and needn't be a level. Weight in a distant band can pull a mark far out, and the centre too.", "Densities of states are of both spins, and are converged to about 5%, except beside narrow peaks and in dips. Those at the Fermi level are averaged over about 0.1 eV, so beside a steep edge they take in its tail.", "The rest of the states lies in shells that aren't named, such as most elements' outer s, or in no orbital, as between the atoms. Most metals' empty p shells aren't projected on, so their neighbours' counts and shares take in part of that weight.", "These states are calculated without spin–orbit coupling, which would split W 5d.", "The remaining notes are on the crystal's structure and ground state.", "r²SCAN puts the magnetic metals Cr, Fe and Co too low in energy beside many of their compounds, so one that has been made can seem unstable, most of all where that element is among its competing phases.", "r²SCAN can give a metal moments that are too large, or that the real one lacks, and can choose the wrong order."], "structure": {"cell": {"a": 2.973, "c": 14.84}, "sites": [["V", "1a", 0, 0, 0], ["V", "2g", 0, 0, 0.1958], ["V", "2g", 0, 0, 0.393], ["W", "1d", 0.5, 0.5, 0.5], ["Cr", "2h", 0.5, 0.5, 0.0986], ["Cr", "2h", 0.5, 0.5, 0.2957]], "relaxed_in": "r²SCAN", "starting_structure": "a calculated one from the Alexandria database"}, "values": {"filled_shells": {"V 3d": {"electrons_per_atom": 3.9, "centre_eV": -1.56, "lower_mark_eV": -3.3, "upper_mark_eV": -0.3}, "W 5d": {"electrons_per_atom": 5.1, "centre_eV": -2.3, "lower_mark_eV": -4.1, "upper_mark_eV": -0.6}, "Cr 3d": {"electrons_per_atom": 5.2, "centre_eV": -1.59, "lower_mark_eV": -3.1, "upper_mark_eV": -0.4}}, "states_at_the_fermi_level_per_eV_per_atom": 0.9, "mean_states_per_eV_per_atom_in_ranges_from_the_fermi_level": {"−1.5 to 0 eV": 1.65, "−0.3 to 0 eV": 1.24, "0 to 0.3 eV": 0.7, "0 to 1.5 eV": 0.48}, "shares_at_the_fermi_level_percent": {"V 3d": 49, "Cr 3d": 29, "W 5d": 6, "the rest": 16}, "states_at_the_fermi_level_per_eV_per_atom_of_its_element": {"V 3d": 0.88, "W 5d": 0.53, "Cr 3d": 0.64}}, "ground_state": {"method": "r²SCAN", "program": "our DFT code", "energy_above_hull_meV_per_atom": 40, "magnetic_order": "antiferromagnetic"}, "notes_on_the_results": {"notes": ["Within 1.5 eV of the Fermi level the density of states, per eV and atom and averaged over about 0.1 eV, is highest (2.08) at −0.90 eV. It stays above half of that from −2.08 to −0.08 eV, which reaches beyond those 1.5 eV. Within 1.5 eV of the Fermi level it is lowest (0.25) at +0.90 eV."]}, "run_times": {"this_property": ["Our DFT code, r²SCAN single point with density of states (20 atoms, 432 k-points, 1,452-point k-mesh for the density of states, spin-polarised): 3.2 min on 16 vCPUs (Intel Xeon)."]}}